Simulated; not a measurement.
{"material": "amorphous Hf₀.₈Ca₀.₂O₁.₈ on GaN", "family": "amorphous insulators on GaN and silicon carbide", "design": {"channel": "GaN", "host": "Hf", "guest": "Ca", "share": 0.2, "nitrogen": 0}, "what": "one periodic stack of amorphous Hf₀.₈Ca₀.₂O₁.₈ and GaN(0001), with two interfaces", "formula": "Ca8Ga120Hf32H18N120O81", "method": "Quenched from the melt with the learned potential PET-MAD, and partly relaxed in r²SCAN with the channel's inner planes held. The barriers use this stack's line-up, HSE06 edges for the channel, and dielectric-dependent PBE0 edges for the vibrating glass. The channel is two mirrored halves, whose backs are capped with hydrogen and face each other across a gap.", "check_against_measurements": {"summary": "Barriers for holes were compared with 18 photoemission values from three groups, mostly of simple oxides on GaN. A change of insulator within one group's values was 0.63 eV off, against 1.03 eV for predicting no change, but among the metal oxides alone it was hardly better than predicting no change. Barriers for electrons failed the same check (1.6 eV off, no better than no change), and oxynitrides, the interface's own dipole and the other properties are unchecked.", "properties": {"barrier for holes": {"bar": "missed, with an error in a change of 0.63 eV, where 0.5 was allowed and predicting no change gives 1.03", "least_change_taken_as_resolved": "0.65 eV"}}, "failed": {"barrier for electrons": "an error in a change of 1.63 eV, against a bar of 0.50 and 1.60 for predicting no change"}}, "caveats": ["The hybrid's gaps of these glasses can miss those of real films by about 2 eV either way. Silica's is 9.9 eV against a measured 8.9 (Afanas'ev and Stesmans, 2000), and MgO's barriers on GaN are 2.3 eV for holes and 0.1 for electrons, against a measured 1.2 and 2.8 (Supardan and colleagues, 2019)."], "caution": "Some of these results are doubtful; see the notes after them.", "against_photoemission": "This very pair wasn't compared. In the check's HfO₂ on GaN, the barrier for holes is 0.31 eV above the median of 2 series of measurements (whose values span 1.3 eV). This design may miss by another amount.", "quench_ps": 13.8, "barriers_ev": {"electrons": 1.902, "holes": 1.179}, "r2scan_gap_at_one_k_point_ev": 2.378, "largest_force_left_ev_angstrom": 0.067, "structure_from_learned_potential": {"lattice_angstrom": [[9.567, 5.524, 0.0], [-9.567, 5.524, 0.0], [0.0, 0.0, 47.239]], "sites_fractional": [["Ga", 0.9978, 0.4985, 0.5859], ["Ga", 0.1588, 0.8335, 0.5934], ["Ga", 0.9977, 0.9955, 0.5954], ["Ga", 0.1631, 0.3311, 0.598], ["Ga", 0.3284, 0.6677, 0.5942], ["Ga", 0.3389, 0.173, 0.5979], ["Ga", 0.4921, 0.5024, 0.5927], ["Ga", 0.6657, 0.8294, 0.5922], ["Ga", 0.4901, 0.993, 0.5915], ["Ga", 0.6653, 0.3224, 0.5925], ["Ga", 0.8175, 0.6535, 0.596], ["Ga", 0.8255, 0.1571, 0.5945], ["N", 0.1627, 0.6675, 0.5794], ["N", 0.3259, 0.0019, 0.5803], ["N", 0.1668, 0.1656, 0.5827], ["N", 0.3226, 0.4976, 0.5807], ["N", 0.4974, 0.8295, 0.5795], ["N", 0.5026, 0.3361, 0.581], ["N", 0.6616, 0.6618, 0.579], ["N", 0.8343, 0.9986, 0.58], ["N", 0.6623, 0.1575, 0.5792], ["N", 0.8287, 0.4939, 0.5797], ["N", 0.9867, 0.8237, 0.5813], ["N", 0.9941, 0.3278, 0.5815], ["Ga", 0.1685, 0.6689, 0.5379], ["Ga", 0.3321, 0.0017, 0.5392], ["Ga", 0.1674, 0.1664, 0.5406], ["Ga", 0.3314, 0.4993, 0.5394], ["Ga", 0.5001, 0.8328, 0.5386], ["Ga", 0.4995, 0.3332, 0.5395], ["Ga", 0.6664, 0.6659, 0.5386], ["Ga", 0.834, 0.9997, 0.539], ["Ga", 0.6667, 0.1655, 0.5384], ["Ga", 0.8312, 0.5, 0.538], ["Ga", 0.9975, 0.8321, 0.5397], ["Ga", 0.9999, 0.3302, 0.5389], ["N", 0.0, 0.5, 0.5254], ["N", 0.1667, 0.8333, 0.5254], ["N", 0.0, 0.0, 0.5254], ["N", 0.1667, 0.3333, 0.5254], ["N", 0.3333, 0.6667, 0.5254], ["N", 0.3333, 0.1667, 0.5254], ["N", 0.5, 0.5, 0.5254], ["N", 0.6667, 0.8333, 0.5254], ["N", 0.5, 0.0, 0.5254], ["N", 0.6667, 0.3333, 0.5254], ["N", 0.8333, 0.6667, 0.5254], ["N", 0.8333, 0.1667, 0.5254], ["Ga", 0.0, 0.5, 0.484], ["Ga", 0.1667, 0.8333, 0.484], ["Ga", 0.0, 0.0, 0.484], ["Ga", 0.1667, 0.3333, 0.484], ["Ga", 0.3333, 0.6667, 0.484], ["Ga", 0.3333, 0.1667, 0.484], ["Ga", 0.5, 0.5, 0.484], ["Ga", 0.6667, 0.8333, 0.484], ["Ga", 0.5, 0.0, 0.484], ["Ga", 0.6667, 0.3333, 0.484], ["Ga", 0.8333, 0.6667, 0.484], ["Ga", 0.8333, 0.1667, 0.484], ["N", 0.1667, 0.6667, 0.4704], ["N", 0.3333, 1.0, 0.4704], ["N", 0.1667, 0.1667, 0.4704], ["N", 0.3333, 0.5, 0.4704], ["N", 0.5, 0.8333, 0.4704], ["N", 0.5, 0.3333, 0.4704], ["N", 0.6667, 0.6667, 0.4704], ["N", 0.8333, 1.0, 0.4704], ["N", 0.6667, 0.1667, 0.4704], ["N", 0.8333, 0.5, 0.4704], ["N", 0.0, 0.8333, 0.4704], ["N", 1.0, 0.3333, 0.4704], ["Ga", 0.1667, 0.6667, 0.429], ["Ga", 0.3333, 1.0, 0.429], ["Ga", 0.1667, 0.1667, 0.429], ["Ga", 0.3333, 0.5, 0.429], ["Ga", 0.5, 0.8333, 0.429], ["Ga", 0.5, 0.3333, 0.429], ["Ga", 0.6667, 0.6667, 0.429], ["Ga", 0.8333, 1.0, 0.429], ["Ga", 0.6667, 0.1667, 0.429], ["Ga", 0.8333, 0.5, 0.429], ["Ga", 0.0, 0.8333, 0.429], ["Ga", 1.0, 0.3333, 0.429], ["N", 0.0, 0.5, 0.4155], ["N", 0.1667, 0.8333, 0.4155], ["N", 0.0, 0.0, 0.4155], ["N", 0.1667, 0.3333, 0.4155], ["N", 0.3333, 0.6667, 0.4155], ["N", 0.3333, 0.1667, 0.4155], ["N", 0.5, 0.5, 0.4155], ["N", 0.6667, 0.8333, 0.4155], ["N", 0.5, 0.0, 0.4155], ["N", 0.6667, 0.3333, 0.4155], ["N", 0.8333, 0.6667, 0.4155], ["N", 0.8333, 0.1667, 0.4155], ["Ga", 0.0, 0.5, 0.374], ["Ga", 0.1667, 0.8333, 0.374], ["Ga", 0.0, 0.0, 0.374], ["Ga", 0.1667, 0.3333, 0.374], ["Ga", 0.3333, 0.6667, 0.374], ["Ga", 0.3333, 0.1667, 0.374], ["Ga", 0.5, 0.5, 0.374], ["Ga", 0.6667, 0.8333, 0.374], ["Ga", 0.5, 0.0, 0.374], ["Ga", 0.6667, 0.3333, 0.374], ["Ga", 0.8333, 0.6667, 0.374], ["Ga", 0.8333, 0.1667, 0.374], ["N", 0.1667, 0.6667, 0.3605], ["N", 0.3333, 1.0, 0.3605], ["N", 0.1667, 0.1667, 0.3605], ["N", 0.3333, 0.5, 0.3605], ["N", 0.5, 0.8333, 0.3605], ["N", 0.5, 0.3333, 0.3605], ["N", 0.6667, 0.6667, 0.3605], ["N", 0.8333, 1.0, 0.3605], ["N", 0.6667, 0.1667, 0.3605], ["N", 0.8333, 0.5, 0.3605], ["N", 0.0, 0.8333, 0.3605], ["N", 1.0, 0.3333, 0.3605], ["H", 0.3333, 1.0, 0.3389], ["H", 0.1667, 0.1667, 0.3389], ["H", 0.3333, 0.5, 0.3389], ["H", 0.5, 0.8333, 0.3389], ["H", 0.6667, 0.6667, 0.3389], ["H", 0.6667, 0.1667, 0.3389], ["H", 0.8333, 0.5, 0.3389], ["H", 0.0, 0.8333, 0.3389], ["H", 1.0, 0.3333, 0.3389], ["Ga", 0.0076, 0.5052, 0.001], ["Ga", 0.168, 0.8336, 0.9995], ["Ga", 0.002, 0.0006, 0.0006], ["Ga", 0.171, 0.3387, 0.9986], ["Ga", 0.3396, 0.6716, 0.0004], ["Ga", 0.3324, 0.1666, 0.9988], ["Ga", 0.5013, 0.4994, 0.0003], ["Ga", 0.6667, 0.8361, 0.0013], ["Ga", 0.4998, 0.0024, 0.0008], ["Ga", 0.6723, 0.3339, 0.0007], ["Ga", 0.8351, 0.6694, 0.0013], ["Ga", 0.8355, 0.1679, 0.0014], ["N", 0.1715, 0.671, 0.0139], ["N", 0.3325, 0.0023, 0.0132], ["N", 0.168, 0.1698, 0.0127], ["N", 0.3371, 0.5022, 0.0137], ["N", 0.5028, 0.8375, 0.0145], ["N", 0.5016, 0.3307, 0.0128], ["N", 0.666, 0.6676, 0.0137], ["N", 0.8364, 0.0017, 0.014], ["N", 0.669, 0.1685, 0.0145], ["N", 0.8383, 0.5037, 0.0137], ["N", 0.0016, 0.8338, 0.014], ["N", 0.0039, 0.3353, 0.0134], ["Ga", 0.1677, 0.6677, 0.055], ["Ga", 0.333, 0.0004, 0.0546], ["Ga", 0.1672, 0.1675, 0.0545], ["Ga", 0.3337, 0.5, 0.0548], ["Ga", 0.5002, 0.8337, 0.0553], ["Ga", 0.4999, 0.3323, 0.0546], ["Ga", 0.6663, 0.6666, 0.0551], ["Ga", 0.834, 0.0003, 0.0553], ["Ga", 0.6668, 0.1668, 0.0553], ["Ga", 0.8343, 0.5006, 0.0551], ["Ga", 0.0006, 0.8335, 0.0551], ["Ga", 0.0011, 0.3336, 0.0549], ["N", 0.0, 0.5, 0.0685], ["N", 0.1667, 0.8333, 0.0685], ["N", 0.0, 0.0, 0.0685], ["N", 0.1667, 0.3333, 0.0685], ["N", 0.3333, 0.6667, 0.0685], ["N", 0.3333, 0.1667, 0.0685], ["N", 0.5, 0.5, 0.0685], ["N", 0.6667, 0.8333, 0.0685], ["N", 0.5, 0.0, 0.0685], ["N", 0.6667, 0.3333, 0.0685], ["N", 0.8333, 0.6667, 0.0685], ["N", 0.8333, 0.1667, 0.0685], ["Ga", 0.0, 0.5, 0.11], ["Ga", 0.1667, 0.8333, 0.11], ["Ga", 0.0, 0.0, 0.11], ["Ga", 0.1667, 0.3333, 0.11], ["Ga", 0.3333, 0.6667, 0.11], ["Ga", 0.3333, 0.1667, 0.11], ["Ga", 0.5, 0.5, 0.11], ["Ga", 0.6667, 0.8333, 0.11], ["Ga", 0.5, 0.0, 0.11], ["Ga", 0.6667, 0.3333, 0.11], ["Ga", 0.8333, 0.6667, 0.11], ["Ga", 0.8333, 0.1667, 0.11], ["N", 0.1667, 0.6667, 0.1235], ["N", 0.3333, 1.0, 0.1235], ["N", 0.1667, 0.1667, 0.1235], ["N", 0.3333, 0.5, 0.1235], ["N", 0.5, 0.8333, 0.1235], ["N", 0.5, 0.3333, 0.1235], ["N", 0.6667, 0.6667, 0.1235], ["N", 0.8333, 1.0, 0.1235], ["N", 0.6667, 0.1667, 0.1235], ["N", 0.8333, 0.5, 0.1235], ["N", 0.0, 0.8333, 0.1235], ["N", 1.0, 0.3333, 0.1235], ["Ga", 0.1667, 0.6667, 0.1649], ["Ga", 0.3333, 1.0, 0.1649], ["Ga", 0.1667, 0.1667, 0.1649], ["Ga", 0.3333, 0.5, 0.1649], ["Ga", 0.5, 0.8333, 0.1649], ["Ga", 0.5, 0.3333, 0.1649], ["Ga", 0.6667, 0.6667, 0.1649], ["Ga", 0.8333, 1.0, 0.1649], ["Ga", 0.6667, 0.1667, 0.1649], ["Ga", 0.8333, 0.5, 0.1649], ["Ga", 0.0, 0.8333, 0.1649], ["Ga", 1.0, 0.3333, 0.1649], ["N", 0.0, 0.5, 0.1785], ["N", 0.1667, 0.8333, 0.1785], ["N", 0.0, 0.0, 0.1785], ["N", 0.1667, 0.3333, 0.1785], ["N", 0.3333, 0.6667, 0.1785], ["N", 0.3333, 0.1667, 0.1785], ["N", 0.5, 0.5, 0.1785], ["N", 0.6667, 0.8333, 0.1785], ["N", 0.5, 0.0, 0.1785], ["N", 0.6667, 0.3333, 0.1785], ["N", 0.8333, 0.6667, 0.1785], ["N", 0.8333, 0.1667, 0.1785], ["Ga", 0.0, 0.5, 0.2199], ["Ga", 0.1667, 0.8333, 0.2199], ["Ga", 0.0, 0.0, 0.2199], ["Ga", 0.1667, 0.3333, 0.2199], ["Ga", 0.3333, 0.6667, 0.2199], ["Ga", 0.3333, 0.1667, 0.2199], ["Ga", 0.5, 0.5, 0.2199], ["Ga", 0.6667, 0.8333, 0.2199], ["Ga", 0.5, 0.0, 0.2199], ["Ga", 0.6667, 0.3333, 0.2199], ["Ga", 0.8333, 0.6667, 0.2199], ["Ga", 0.8333, 0.1667, 0.2199], ["N", 0.1667, 0.6667, 0.2335], ["N", 0.3333, 1.0, 0.2335], ["N", 0.1667, 0.1667, 0.2335], ["N", 0.3333, 0.5, 0.2335], ["N", 0.5, 0.8333, 0.2335], ["N", 0.5, 0.3333, 0.2335], ["N", 0.6667, 0.6667, 0.2335], ["N", 0.8333, 1.0, 0.2335], ["N", 0.6667, 0.1667, 0.2335], ["N", 0.8333, 0.5, 0.2335], ["N", 0.0, 0.8333, 0.2335], ["N", 1.0, 0.3333, 0.2335], ["H", 0.3333, 1.0, 0.2551], ["H", 0.1667, 0.1667, 0.2551], ["H", 0.3333, 0.5, 0.2551], ["H", 0.5, 0.8333, 0.2551], ["H", 0.6667, 0.6667, 0.2551], ["H", 0.6667, 0.1667, 0.2551], ["H", 0.8333, 0.5, 0.2551], ["H", 0.0, 0.8333, 0.2551], ["H", 1.0, 0.3333, 0.2551], ["O", 0.2003, 0.3663, 0.9597], ["Hf", 0.6851, 0.4994, 0.9381], ["O", 0.5795, 0.4353, 0.8108], ["O", 0.0569, 0.4215, 0.7964], ["O", 0.137, 0.3207, 0.6358], ["O", 0.3854, 0.8724, 0.8036], ["O", 0.315, 0.3304, 0.7776], ["O", 0.6834, 0.8625, 0.962], ["O", 0.7189, 0.4819, 0.8631], ["O", 0.2847, 0.9963, 0.902], ["O", 0.3344, 0.7549, 0.7391], ["O", 0.3014, 0.1634, 0.9579], ["Hf", 0.8995, 0.9776, 0.8766], ["Hf", 0.2064, 0.5667, 0.9351], ["Hf", 0.2298, 0.0698, 0.8668], ["O", 0.7048, 0.6676, 0.9109], ["O", 0.9918, 0.9072, 0.9089], ["O", 0.532, 0.069, 0.8584], ["Ca", 0.9691, 0.3198, 0.6635], ["Hf", 0.5013, 0.901, 0.7109], ["O", 0.3447, 0.7234, 0.687], ["Hf", 0.3051, 0.844, 0.656], ["O", 0.8726, 0.7723, 0.8024], ["Hf", 0.3126, 0.8837, 0.7659], ["O", 0.5125, 0.0152, 0.9627], ["O", 0.8342, 0.4823, 0.9134], ["Hf", 0.5902, 0.5389, 0.8784], ["Hf", 0.9889, 0.2881, 0.8295], ["Ca", 0.1725, 0.1695, 0.6596], ["O", 0.4633, 0.9864, 0.6298], ["Hf", 0.627, 0.1147, 0.6573], ["O", 0.3967, 0.4532, 0.862], ["Hf", 0.2102, 0.1246, 0.7642], ["O", 0.6597, 0.6748, 0.8433], ["O", 0.3091, 0.486, 0.9117], ["O", 0.6234, 0.1485, 0.7995], ["O", 0.872, 0.1043, 0.8152], ["O", 0.2662, 0.9178, 0.8493], ["O", 0.8316, 0.5307, 0.7843], ["Hf", 0.1432, 0.6456, 0.7085], ["O", 0.6268, 0.9309, 0.6739], ["O", 0.1056, 0.4819, 0.7371], ["O", 0.1628, 0.8429, 0.9607], ["O", 0.3712, 0.0988, 0.7811], ["Ca", 0.4893, 0.6832, 0.6561], ["O", 0.9904, 0.9842, 0.6349], ["O", 0.7998, 0.1286, 0.6339], ["O", 0.1562, 0.9126, 0.7524], ["O", 0.121, 0.6968, 0.7811], ["O", 0.5064, 0.0191, 0.7459], ["Hf", 0.6936, 0.0747, 0.7662], ["Ca", 0.6049, 0.3137, 0.7753], ["O", 0.8252, 0.1723, 0.9621], ["Hf", 0.97, 0.7465, 0.7656], ["O", 0.953, 0.1278, 0.684], ["O", 0.8877, 0.0978, 0.7601], ["Hf", 0.338, 0.3421, 0.9354], ["Hf", 0.3797, 0.3865, 0.8194], ["O", 0.2253, 0.7025, 0.9052], ["O", 0.9576, 0.6131, 0.734], ["O", 0.6538, 0.8891, 0.7928], ["Hf", 0.876, 0.9582, 0.7907], ["Hf", 0.9136, 0.4727, 0.8737], ["O", 0.7759, 0.5893, 0.6331], ["Hf", 0.819, 0.9633, 0.657], ["O", 0.6102, 0.4357, 0.6861], ["Hf", 0.3608, 0.8674, 0.8834], ["O", 0.0301, 0.5018, 0.9617], ["Hf", 0.1814, 0.3661, 0.8794], ["Ca", 0.96, 0.7534, 0.6619], ["O", 0.7941, 0.9726, 0.9131], ["Hf", 0.6519, 0.0088, 0.9397], ["Hf", 0.8282, 0.8415, 0.9378], ["O", 0.3634, 0.1923, 0.8366], ["O", 0.4053, 0.7608, 0.8535], ["Hf", 0.9622, 0.464, 0.7651], ["O", 0.7137, 0.3621, 0.9617], ["O", 0.1741, 0.2976, 0.8368], ["O", 0.8212, 0.2898, 0.8536], ["O", 0.6832, 0.8167, 0.6301], ["O", 0.1478, 0.8267, 0.6319], ["O", 0.1168, 0.122, 0.7281], ["O", 0.323, 0.6973, 0.632], ["Hf", 0.9069, 0.0098, 0.721], ["O", 0.715, 0.9303, 0.8572], ["O", 0.8108, 0.6726, 0.9618], ["Hf", 0.165, 0.9815, 0.9366], ["O", 0.9584, 0.608, 0.842], ["O", 0.0951, 0.4715, 0.8574], ["O", 0.4107, 0.5848, 0.8082], ["O", 0.9989, 0.9789, 0.9613], ["O", 0.6606, 0.2901, 0.6317], ["O", 0.7536, 0.2378, 0.6853], ["Hf", 0.4398, 0.0619, 0.8209], ["Hf", 0.8722, 0.3463, 0.9381], ["O", 0.1594, 0.8113, 0.6879], ["O", 0.0297, 0.4031, 0.909], ["O", 0.8515, 0.8595, 0.6885], ["O", 0.5415, 0.9371, 0.9032], ["O", 0.2185, 0.2117, 0.899], ["O", 0.4502, 0.0108, 0.6838], ["O", 0.7341, 0.189, 0.9123], ["O", 0.4855, 0.5114, 0.6317], ["O", 0.3762, 0.2218, 0.6362], ["O", 0.6878, 0.956, 0.7288], ["Ca", 0.2777, 0.5162, 0.7671], ["O", 0.0417, 0.9749, 0.8526], ["Hf", 0.7781, 0.5863, 0.8232], ["Hf", 0.704, 0.096, 0.8746], ["Hf", 0.5814, 0.4122, 0.6467], ["O", 0.3473, 0.6793, 0.9623], ["O", 0.9673, 0.1792, 0.8729], ["O", 0.5078, 0.4701, 0.9613], ["Hf", 0.5506, 0.7685, 0.8276], ["Ca", 0.1854, 0.6783, 0.8272], ["O", 0.8853, 0.8599, 0.7509], ["Ca", 0.7898, 0.4252, 0.7049], ["O", 0.0812, 0.0521, 0.7941], ["O", 0.7831, 0.2917, 0.7531], ["O", 0.0042, 0.5234, 0.6813], ["O", 0.5193, 0.3927, 0.9107]]}, "structure_after_r2scan": {"lattice_angstrom": [[9.567, 5.524, 0.0], [-9.567, 5.524, 0.0], [0.0, 0.0, 47.239]], "sites_fractional": [["Ga", 0.9989, 0.4987, 0.5863], ["Ga", 0.1603, 0.8335, 0.5935], ["Ga", 0.9989, 0.9957, 0.5954], ["Ga", 0.1641, 0.3311, 0.5978], ["Ga", 0.3301, 0.6679, 0.5944], ["Ga", 0.34, 0.1734, 0.5979], ["Ga", 0.4935, 0.5027, 0.593], ["Ga", 0.6672, 0.8295, 0.5924], ["Ga", 0.4911, 0.993, 0.5916], ["Ga", 0.666, 0.3223, 0.5925], ["Ga", 0.8191, 0.6536, 0.596], ["Ga", 0.8263, 0.1572, 0.5944], ["N", 0.1644, 0.6675, 0.5796], ["N", 0.3271, 0.002, 0.5803], ["N", 0.1679, 0.1656, 0.5826], ["N", 0.3244, 0.498, 0.5809], ["N", 0.4988, 0.8298, 0.5796], ["N", 0.5035, 0.3363, 0.5809], ["N", 0.663, 0.6619, 0.5791], ["N", 0.8354, 0.9988, 0.5801], ["N", 0.6629, 0.1574, 0.5792], ["N", 0.8295, 0.4937, 0.5798], ["N", 0.9884, 0.8239, 0.5814], ["N", 0.9949, 0.3278, 0.5814], ["Ga", 0.1686, 0.6689, 0.5381], ["Ga", 0.3323, 0.0016, 0.5393], ["Ga", 0.1676, 0.1664, 0.5407], ["Ga", 0.3317, 0.4994, 0.5396], ["Ga", 0.5003, 0.8329, 0.5388], ["Ga", 0.4995, 0.3333, 0.5395], ["Ga", 0.6665, 0.6659, 0.5387], ["Ga", 0.8342, 0.9998, 0.5391], ["Ga", 0.6665, 0.1653, 0.5385], ["Ga", 0.8311, 0.5, 0.5382], ["Ga", 0.9976, 0.8322, 0.5399], ["Ga", 0.9999, 0.3303, 0.539], ["N", 0.0, 0.5, 0.5254], ["N", 0.1667, 0.8333, 0.5254], ["N", 0.0, 0.0, 0.5254], ["N", 0.1667, 0.3333, 0.5254], ["N", 0.3333, 0.6667, 0.5254], ["N", 0.3333, 0.1667, 0.5254], ["N", 0.5, 0.5, 0.5254], ["N", 0.6667, 0.8333, 0.5254], ["N", 0.5, 0.0, 0.5254], ["N", 0.6667, 0.3333, 0.5254], ["N", 0.8333, 0.6667, 0.5254], ["N", 0.8333, 0.1667, 0.5254], ["Ga", 0.0, 0.5, 0.484], ["Ga", 0.1667, 0.8333, 0.484], ["Ga", 0.0, 0.0, 0.484], ["Ga", 0.1667, 0.3333, 0.484], ["Ga", 0.3333, 0.6667, 0.484], ["Ga", 0.3333, 0.1667, 0.484], ["Ga", 0.5, 0.5, 0.484], ["Ga", 0.6667, 0.8333, 0.484], ["Ga", 0.5, 0.0, 0.484], ["Ga", 0.6667, 0.3333, 0.484], ["Ga", 0.8333, 0.6667, 0.484], ["Ga", 0.8333, 0.1667, 0.484], ["N", 0.1667, 0.6667, 0.4704], ["N", 0.3333, 1.0, 0.4704], ["N", 0.1667, 0.1667, 0.4704], ["N", 0.3333, 0.5, 0.4704], ["N", 0.5, 0.8333, 0.4704], ["N", 0.5, 0.3333, 0.4704], ["N", 0.6667, 0.6667, 0.4704], ["N", 0.8333, 1.0, 0.4704], ["N", 0.6667, 0.1667, 0.4704], ["N", 0.8333, 0.5, 0.4704], ["N", 0.0, 0.8333, 0.4704], ["N", 1.0, 0.3333, 0.4704], ["Ga", 0.1667, 0.6667, 0.429], ["Ga", 0.3333, 1.0, 0.429], ["Ga", 0.1667, 0.1667, 0.429], ["Ga", 0.3333, 0.5, 0.429], ["Ga", 0.5, 0.8333, 0.429], ["Ga", 0.5, 0.3333, 0.429], ["Ga", 0.6667, 0.6667, 0.429], ["Ga", 0.8333, 1.0, 0.429], ["Ga", 0.6667, 0.1667, 0.429], ["Ga", 0.8333, 0.5, 0.429], ["Ga", 0.0, 0.8333, 0.429], ["Ga", 1.0, 0.3333, 0.429], ["N", 0.0, 0.5, 0.4155], ["N", 0.1667, 0.8333, 0.4155], ["N", 0.0, 0.0, 0.4155], ["N", 0.1667, 0.3333, 0.4155], ["N", 0.3333, 0.6667, 0.4155], ["N", 0.3333, 0.1667, 0.4155], ["N", 0.5, 0.5, 0.4155], ["N", 0.6667, 0.8333, 0.4155], ["N", 0.5, 0.0, 0.4155], ["N", 0.6667, 0.3333, 0.4155], ["N", 0.8333, 0.6667, 0.4155], ["N", 0.8333, 0.1667, 0.4155], ["Ga", 0.0, 0.5, 0.374], ["Ga", 0.1667, 0.8333, 0.374], ["Ga", 0.0, 0.0, 0.374], ["Ga", 0.1667, 0.3333, 0.374], ["Ga", 0.3333, 0.6667, 0.374], ["Ga", 0.3333, 0.1667, 0.374], ["Ga", 0.5, 0.5, 0.374], ["Ga", 0.6667, 0.8333, 0.374], ["Ga", 0.5, 0.0, 0.374], ["Ga", 0.6667, 0.3333, 0.374], ["Ga", 0.8333, 0.6667, 0.374], ["Ga", 0.8333, 0.1667, 0.374], ["N", 0.1667, 0.6667, 0.3605], ["N", 0.3333, 1.0, 0.3605], ["N", 0.1667, 0.1667, 0.3605], ["N", 0.3333, 0.5, 0.3605], ["N", 0.5, 0.8333, 0.3605], ["N", 0.5, 0.3333, 0.3605], ["N", 0.6667, 0.6667, 0.3605], ["N", 0.8333, 1.0, 0.3605], ["N", 0.6667, 0.1667, 0.3605], ["N", 0.8333, 0.5, 0.3605], ["N", 0.0, 0.8333, 0.3605], ["N", 1.0, 0.3333, 0.3605], ["H", 0.3333, 1.0, 0.3389], ["H", 0.1667, 0.1667, 0.3389], ["H", 0.3333, 0.5, 0.3389], ["H", 0.5, 0.8333, 0.3389], ["H", 0.6667, 0.6667, 0.3389], ["H", 0.6667, 0.1667, 0.3389], ["H", 0.8333, 0.5, 0.3389], ["H", 0.0, 0.8333, 0.3389], ["H", 1.0, 0.3333, 0.3389], ["Ga", 0.0092, 0.5076, 0.0009], ["Ga", 0.1695, 0.8361, 0.9993], ["Ga", 0.0035, 0.0029, 0.0004], ["Ga", 0.1723, 0.3408, 0.9985], ["Ga", 0.3408, 0.6733, 0.0005], ["Ga", 0.3337, 0.1692, 0.9985], ["Ga", 0.5024, 0.5018, 0.0002], ["Ga", 0.6681, 0.8387, 0.0009], ["Ga", 0.5018, 0.0046, 0.0005], ["Ga", 0.6738, 0.3365, 0.0004], ["Ga", 0.8363, 0.6718, 0.0011], ["Ga", 0.8372, 0.171, 0.0011], ["N", 0.173, 0.6735, 0.0139], ["N", 0.3342, 0.0048, 0.013], ["N", 0.1696, 0.1719, 0.0128], ["N", 0.3384, 0.5041, 0.0138], ["N", 0.5045, 0.8397, 0.0144], ["N", 0.5031, 0.333, 0.0127], ["N", 0.6674, 0.6701, 0.0135], ["N", 0.838, 0.0043, 0.0138], ["N", 0.6708, 0.1712, 0.0144], ["N", 0.8398, 0.5061, 0.0136], ["N", 0.0031, 0.836, 0.0139], ["N", 0.0055, 0.3379, 0.0134], ["Ga", 0.1677, 0.6681, 0.0549], ["Ga", 0.3333, 0.0008, 0.0545], ["Ga", 0.1673, 0.1678, 0.0544], ["Ga", 0.3338, 0.5004, 0.0548], ["Ga", 0.5004, 0.8341, 0.0552], ["Ga", 0.5, 0.3326, 0.0545], ["Ga", 0.6663, 0.667, 0.055], ["Ga", 0.8341, 0.0006, 0.055], ["Ga", 0.667, 0.1671, 0.0552], ["Ga", 0.8344, 0.5009, 0.055], ["Ga", 0.0007, 0.8336, 0.0549], ["Ga", 0.0013, 0.3339, 0.0548], ["N", 0.0, 0.5, 0.0685], ["N", 0.1667, 0.8333, 0.0685], ["N", 0.0, 0.0, 0.0685], ["N", 0.1667, 0.3333, 0.0685], ["N", 0.3333, 0.6667, 0.0685], ["N", 0.3333, 0.1667, 0.0685], ["N", 0.5, 0.5, 0.0685], ["N", 0.6667, 0.8333, 0.0685], ["N", 0.5, 0.0, 0.0685], ["N", 0.6667, 0.3333, 0.0685], ["N", 0.8333, 0.6667, 0.0685], ["N", 0.8333, 0.1667, 0.0685], ["Ga", 0.0, 0.5, 0.11], ["Ga", 0.1667, 0.8333, 0.11], ["Ga", 0.0, 0.0, 0.11], ["Ga", 0.1667, 0.3333, 0.11], ["Ga", 0.3333, 0.6667, 0.11], ["Ga", 0.3333, 0.1667, 0.11], ["Ga", 0.5, 0.5, 0.11], ["Ga", 0.6667, 0.8333, 0.11], ["Ga", 0.5, 0.0, 0.11], ["Ga", 0.6667, 0.3333, 0.11], ["Ga", 0.8333, 0.6667, 0.11], ["Ga", 0.8333, 0.1667, 0.11], ["N", 0.1667, 0.6667, 0.1235], ["N", 0.3333, 1.0, 0.1235], ["N", 0.1667, 0.1667, 0.1235], ["N", 0.3333, 0.5, 0.1235], ["N", 0.5, 0.8333, 0.1235], ["N", 0.5, 0.3333, 0.1235], ["N", 0.6667, 0.6667, 0.1235], ["N", 0.8333, 1.0, 0.1235], ["N", 0.6667, 0.1667, 0.1235], ["N", 0.8333, 0.5, 0.1235], ["N", 0.0, 0.8333, 0.1235], ["N", 1.0, 0.3333, 0.1235], ["Ga", 0.1667, 0.6667, 0.1649], ["Ga", 0.3333, 1.0, 0.1649], ["Ga", 0.1667, 0.1667, 0.1649], ["Ga", 0.3333, 0.5, 0.1649], ["Ga", 0.5, 0.8333, 0.1649], ["Ga", 0.5, 0.3333, 0.1649], ["Ga", 0.6667, 0.6667, 0.1649], ["Ga", 0.8333, 1.0, 0.1649], ["Ga", 0.6667, 0.1667, 0.1649], ["Ga", 0.8333, 0.5, 0.1649], ["Ga", 0.0, 0.8333, 0.1649], ["Ga", 1.0, 0.3333, 0.1649], ["N", 0.0, 0.5, 0.1785], ["N", 0.1667, 0.8333, 0.1785], ["N", 0.0, 0.0, 0.1785], ["N", 0.1667, 0.3333, 0.1785], ["N", 0.3333, 0.6667, 0.1785], ["N", 0.3333, 0.1667, 0.1785], ["N", 0.5, 0.5, 0.1785], ["N", 0.6667, 0.8333, 0.1785], ["N", 0.5, 0.0, 0.1785], ["N", 0.6667, 0.3333, 0.1785], ["N", 0.8333, 0.6667, 0.1785], ["N", 0.8333, 0.1667, 0.1785], ["Ga", 0.0, 0.5, 0.2199], ["Ga", 0.1667, 0.8333, 0.2199], ["Ga", 0.0, 0.0, 0.2199], ["Ga", 0.1667, 0.3333, 0.2199], ["Ga", 0.3333, 0.6667, 0.2199], ["Ga", 0.3333, 0.1667, 0.2199], ["Ga", 0.5, 0.5, 0.2199], ["Ga", 0.6667, 0.8333, 0.2199], ["Ga", 0.5, 0.0, 0.2199], ["Ga", 0.6667, 0.3333, 0.2199], ["Ga", 0.8333, 0.6667, 0.2199], ["Ga", 0.8333, 0.1667, 0.2199], ["N", 0.1667, 0.6667, 0.2335], ["N", 0.3333, 1.0, 0.2335], ["N", 0.1667, 0.1667, 0.2335], ["N", 0.3333, 0.5, 0.2335], ["N", 0.5, 0.8333, 0.2335], ["N", 0.5, 0.3333, 0.2335], ["N", 0.6667, 0.6667, 0.2335], ["N", 0.8333, 1.0, 0.2335], ["N", 0.6667, 0.1667, 0.2335], ["N", 0.8333, 0.5, 0.2335], ["N", 0.0, 0.8333, 0.2335], ["N", 1.0, 0.3333, 0.2335], ["H", 0.3333, 1.0, 0.2551], ["H", 0.1667, 0.1667, 0.2551], ["H", 0.3333, 0.5, 0.2551], ["H", 0.5, 0.8333, 0.2551], ["H", 0.6667, 0.6667, 0.2551], ["H", 0.6667, 0.1667, 0.2551], ["H", 0.8333, 0.5, 0.2551], ["H", 0.0, 0.8333, 0.2551], ["H", 1.0, 0.3333, 0.2551], ["O", 0.2024, 0.3684, 0.96], ["Hf", 0.6869, 0.5048, 0.9378], ["O", 0.583, 0.4471, 0.8107], ["O", 0.0647, 0.4368, 0.797], ["O", 0.1386, 0.3212, 0.6356], ["O", 0.3894, 0.8833, 0.8036], ["O", 0.3195, 0.3429, 0.7776], ["O", 0.6878, 0.8688, 0.9618], ["O", 0.7225, 0.4921, 0.8628], ["O", 0.2899, 0.007, 0.9021], ["O", 0.3384, 0.763, 0.7394], ["O", 0.3037, 0.1683, 0.9578], ["Hf", 0.9034, 0.9859, 0.8766], ["Hf", 0.2098, 0.5766, 0.9347], ["Hf", 0.2347, 0.0806, 0.8667], ["O", 0.7071, 0.674, 0.9108], ["O", 0.9955, 0.9118, 0.9089], ["O", 0.5379, 0.0804, 0.8582], ["Ca", 0.9717, 0.3233, 0.6634], ["Hf", 0.5057, 0.9073, 0.7116], ["O", 0.3487, 0.727, 0.6874], ["Hf", 0.3094, 0.8454, 0.6561], ["O", 0.8806, 0.7851, 0.8024], ["Hf", 0.3169, 0.8944, 0.766], ["O", 0.5172, 0.0184, 0.9625], ["O", 0.8371, 0.4897, 0.9133], ["Hf", 0.5928, 0.5473, 0.8782], ["Hf", 0.993, 0.2994, 0.8293], ["Ca", 0.1751, 0.1721, 0.6601], ["O", 0.4659, 0.9887, 0.6299], ["Hf", 0.6298, 0.1164, 0.6574], ["O", 0.3993, 0.4652, 0.862], ["Hf", 0.2153, 0.1369, 0.7639], ["O", 0.6642, 0.6853, 0.8433], ["O", 0.3121, 0.4941, 0.9121], ["O", 0.6262, 0.1585, 0.7994], ["O", 0.8694, 0.124, 0.8118], ["O", 0.2712, 0.9296, 0.8493], ["O", 0.8355, 0.5413, 0.7844], ["Hf", 0.1469, 0.6507, 0.7087], ["O", 0.6304, 0.9342, 0.6739], ["O", 0.1107, 0.4902, 0.7375], ["O", 0.1668, 0.8479, 0.9605], ["O", 0.3747, 0.1096, 0.7812], ["Ca", 0.4946, 0.6873, 0.6568], ["O", 0.9935, 0.9862, 0.6348], ["O", 0.802, 0.1304, 0.6337], ["O", 0.1592, 0.9234, 0.7533], ["O", 0.1261, 0.7059, 0.7807], ["O", 0.5115, 0.0278, 0.746], ["Hf", 0.7005, 0.0855, 0.7667], ["Ca", 0.6103, 0.3252, 0.7757], ["O", 0.8294, 0.1803, 0.9619], ["Hf", 0.974, 0.7555, 0.7656], ["O", 0.9558, 0.1313, 0.6835], ["O", 0.8928, 0.1058, 0.7589], ["Hf", 0.34, 0.3486, 0.9352], ["Hf", 0.3821, 0.3964, 0.8194], ["O", 0.2321, 0.7152, 0.9054], ["O", 0.963, 0.6211, 0.7339], ["O", 0.6592, 0.8967, 0.7926], ["Hf", 0.8813, 0.9696, 0.7904], ["Hf", 0.9156, 0.4839, 0.8732], ["O", 0.7796, 0.5903, 0.6331], ["Hf", 0.8223, 0.9659, 0.6571], ["O", 0.6116, 0.4359, 0.6861], ["Hf", 0.3672, 0.8802, 0.8834], ["O", 0.0334, 0.5081, 0.9617], ["Hf", 0.1846, 0.3766, 0.8793], ["Ca", 0.9642, 0.7573, 0.6622], ["O", 0.7999, 0.9799, 0.9131], ["Hf", 0.6581, 0.0165, 0.9392], ["Hf", 0.8316, 0.8464, 0.9375], ["O", 0.369, 0.2045, 0.8369], ["O", 0.4103, 0.7731, 0.8535], ["Hf", 0.9689, 0.4757, 0.7655], ["O", 0.7157, 0.3679, 0.9616], ["O", 0.1763, 0.3065, 0.8369], ["O", 0.8254, 0.3017, 0.8532], ["O", 0.6863, 0.8189, 0.6302], ["O", 0.1506, 0.8251, 0.632], ["O", 0.1216, 0.1279, 0.7274], ["O", 0.3281, 0.699, 0.6322], ["Hf", 0.9108, 0.016, 0.721], ["O", 0.722, 0.9414, 0.8563], ["O", 0.8126, 0.6775, 0.9618], ["Hf", 0.1683, 0.9865, 0.9366], ["O", 0.9626, 0.6206, 0.8419], ["O", 0.0975, 0.4822, 0.8575], ["O", 0.415, 0.5956, 0.8085], ["O", 0.0022, 0.9827, 0.9613], ["O", 0.6615, 0.2909, 0.6316], ["O", 0.7571, 0.2421, 0.685], ["Hf", 0.444, 0.0732, 0.821], ["Hf", 0.8763, 0.3542, 0.9378], ["O", 0.1633, 0.8158, 0.6878], ["O", 0.0358, 0.4118, 0.9093], ["O", 0.8538, 0.862, 0.6884], ["O", 0.5488, 0.9472, 0.9026], ["O", 0.2204, 0.2208, 0.8988], ["O", 0.4542, 0.0145, 0.684], ["O", 0.7408, 0.1973, 0.912], ["O", 0.4897, 0.5146, 0.6319], ["O", 0.3773, 0.2245, 0.636], ["O", 0.6911, 0.9616, 0.729], ["Ca", 0.287, 0.5323, 0.7672], ["O", 0.0468, 0.9885, 0.8523], ["Hf", 0.7818, 0.5987, 0.8231], ["Hf", 0.7109, 0.1074, 0.874], ["Hf", 0.5851, 0.4147, 0.6468], ["O", 0.3498, 0.6823, 0.9625], ["O", 0.9652, 0.186, 0.8721], ["O", 0.5097, 0.4742, 0.9613], ["Hf", 0.5546, 0.7795, 0.8275], ["Ca", 0.1899, 0.6885, 0.8273], ["O", 0.8876, 0.8674, 0.751], ["Ca", 0.7922, 0.4268, 0.7058], ["O", 0.0862, 0.0706, 0.7939], ["O", 0.7893, 0.3022, 0.7535], ["O", 0.0082, 0.527, 0.6816], ["O", 0.5221, 0.4005, 0.9104]]}, "definitions": "The barrier for holes is the channel's valence edge less the insulator's, and that for electrons is the insulator's conduction edge less the channel's. By our own rule, the glass's valence edge passes over one filled level for every 20 anions, which in oxides usually puts it 0.2 to 0.7 eV under the highest, and with nitrogen can put it further. Its conduction edge passes over up to as many empty levels that are spread over fewer than ten atoms.", "notes_on_the_results": {"known_limit": "Against 12 measured cases on GaN and SiC, ten of this method's conduction edges were within about 0.8 eV, as often high as low. MgO's was about 3 eV too low, and that of an oxide of Al and Ti 1.5 eV too high. So a change in the barrier for electrons between insulators was no better than predicting none. "}, "run_times": ["r²SCAN and HSE06 on the channel's crystal (4 atoms): 11 s on 16 vCPUs (Intel Xeon).", "melt, quench and vibrations of the glass with PET-MAD, 6 runs (98 atoms): 2,226 to 2,984 s each on 4 vCPUs (AMD EPYC).", "r²SCAN relaxation of the glass in the DFT code, 6 runs (98 atoms): 132 to 1,008 s each on 16 vCPUs (AMD EPYC, Intel Xeon).", "levels of the glass in the DFT code, once with HSE06 and twice with dielectric-dependent PBE0, 6 runs (98 atoms): 414 to 530 s each on 16 vCPUs (AMD EPYC).", "melt and quench of the insulator on the channel with PET-MAD, 10 runs (289 atoms): 1,021 to 2,024 s each on 16 vCPUs (AMD EPYC, Intel Xeon).", "r²SCAN relaxation of the stack in the DFT code, 10 runs (379 atoms): 470 to 674 s each on 16 vCPUs (AMD EPYC, Intel Xeon)."]}